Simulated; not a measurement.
{"formula": "La2IrCu2", "space_group": "C2/m", "property": "electric field gradients and quadrupole couplings", "method": {"name": "r²SCAN", "program": "dft", "known_error": "These runs use's own PAW data, which differ from the ground state's."}, "notes": ["The gradients are for atoms at rest. Vzz is the tensor's principal value of largest size. A coupling is the size of eQVzz/h, for the isotope's tabulated quadrupole moment Q (Stone, IAEA, INDC(NDS)-0833, 2021). A site's number counts its element's sites in the structure's order.", "Spin–orbit coupling is left out, which can move the gradients at and beside Ir. In our tests it moved some heavy elements' by next to nothing, and Bi's in Bi₂Se₃ by over half."], "structure": {"cell": {"a": 10.829, "b": 4.092, "c": 11.612, "beta": 117.08}, "sites": [["La", "4i", 0.0663, 0, 0.363], ["La", "4i", 0.2071, 0, 0.1204], ["Ir", "4i", 0.2697, 0, 0.6928], ["Cu", "4i", 0.3804, 0, 0.418], ["Cu", "4i", 0.4925, 0, 0.1077]], "relaxed_in": "r²SCAN", "starting_structure": "a calculated one from the Alexandria database"}, "values": {"sites": {"La1": {"Vzz_1e21_V_per_m2": -6.47, "asymmetry": 0.15, "isotope": "139La", "quadrupole_coupling_size_MHz": 32.2, "highest_NQR_line_MHz": 6.89}, "La2": {"Vzz_1e21_V_per_m2": 4.25, "asymmetry": 0.57, "isotope": "139La", "quadrupole_coupling_size_MHz": 21.2, "highest_NQR_line_MHz": 4.38}, "Ir": {"Vzz_1e21_V_per_m2": -31.2, "asymmetry": 0.77, "Vzz_axis": "towards a neighbouring Cu", "isotope": "191Ir", "quadrupole_coupling_size_MHz": 615, "highest_NQR_line_MHz": 336}, "Cu1": {"Vzz_1e21_V_per_m2": 7.46, "asymmetry": 0.24, "isotope": "63Cu", "quadrupole_coupling_size_MHz": 39.7, "highest_NQR_line_MHz": 20.0}, "Cu2": {"Vzz_1e21_V_per_m2": -6.24, "asymmetry": 0.29, "isotope": "63Cu", "quadrupole_coupling_size_MHz": 33.2, "highest_NQR_line_MHz": 16.8}}}, "ground_state": {"method": "r²SCAN", "program": "dft", "energy_above_hull_meV_per_atom": 49, "magnetic_order": "none"}, "notes_on_the_results": {"notes": ["By Löwdin's projections in the DFT code, Ir's d orbitals hold 8.22 electrons, and dxy + dx²−y² − (dxz + dyz)/2 − dz² is 0.00, with z along the axis of Vzz. These counts move charge from anions to cations, so they compare only between sites with like neighbours, and to about 0.03 electron. A positive imbalance makes Vzz more positive, but uneven p orbitals, which aren't counted, often outweigh it.", "The gradient at Ir is less sure than the known error says.", "At La1, La2, Cu1 and Cu2, a coarser mesh of k-points may change the gradient by up to a quarter, or by 0.04 × 10²¹ V/m² where it is small."]}, "run_times": {"this_property": ["r²SCAN single point with electric field gradients (10 atoms, 1,920 k-points): 81 s on 16 vCPUs (Intel Xeon).", "r²SCAN single point with electric field gradients on a coarser k-mesh as a check (10 atoms, 960 k-points): 73 s on 16 vCPUs (Intel Xeon).", "r²SCAN single point (10 atoms, 450 k-points): 24 s on 16 vCPUs (AMD EPYC).", "Together these used 47 vCPU-minutes."]}}